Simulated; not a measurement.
{"formula": "MnIn2Cl2F2", "space_group": "C2/m", "property": "magnetic ground state among collinear orders", "method": {"name": "r²SCAN+U+rVV10 (U = 1.7 eV on Mn)", "program": "dft", "known_error": "On oxides and halides with a U in our tests, it told rightly whether a magnet has a net moment or is an antiferromagnet in 158 of 184, missed measured ordered moments by 0.3 μB on average, and gave an order to 10 of 11 that really have none. Its competing phases and elements may have used any of our builds. Put on one zero, their energies agreed within 0.13 meV per atom in nine of ten, but about one magnetic run in fifty ended in another state."}, "notes": ["The moments are spins alone, and a site's is that within a sphere whose radius is about 0.4 of its atom's shortest bond.", "In our tests on five chlorides and bromides, the gap in r²SCAN with a U was up to 1.5 eV too narrow. We have tested no fluoride, whose gap may be several eV too narrow."], "caution": "Some of these results are doubtful; see the notes after them.", "values": {"magnetic_order": "antiferromagnetic", "kind_of_order_is_decided_in_this_method": true, "net_moment_μB_per_formula_unit": 0.0, "site_moments_μB": {"Mn": [4.19, -4.19]}, "list_of_orders": [{"order": "the ground state's order (spins opposed in all of the Mn–Mn pairs at 3.65 Å, half at 6.44 Å and all at 7.00 Å)", "energy_meV_per_magnetic_atom": -1.6}, {"order": "spins opposed in all of the Mn–Mn pairs at 3.65 Å, half at 6.44 Å and none at 7.00 Å", "energy_meV_per_magnetic_atom": -1.4}, {"order": "spins opposed in half of the Mn–Mn pairs at 3.65 Å, 3/4 at 6.44 Å and none at 7.00 Å", "energy_meV_per_magnetic_atom": -1.4}, {"order": "spins opposed in none of the Mn–Mn pairs at 3.65 Å, none at 6.44 Å and all at 7.00 Å", "energy_meV_per_magnetic_atom": -0.8}, {"order": "parallel spins", "energy_meV_per_magnetic_atom": 0}]}, "structure": {"cell": {"a": 12.344, "b": 3.646, "c": 7.002, "beta": 107.66}, "sites": [["Mn", "2a", 0, 0, 0], ["In", "4i", 0.2137, 0, 0.7242], ["Cl", "4i", 0.4818, 0, 0.7425], ["F", "4i", 0.1774, 0, 0.0509]], "relaxed_in": "r²SCAN+U+rVV10 (U = 1.7 eV on Mn)", "starting_structure": "a calculated one from the Alexandria database"}, "ground_state": {"method": "r²SCAN+U+rVV10", "program": "dft", "energy_above_hull_meV_per_atom": 28}, "notes_on_the_results": {"notes": ["By their coarse meshes of k-points, the list's energies can be several meV off.", "Spins are opposed in all of the Mn–Mn pairs at 3.65 Å. The spins form alternating (1 1 −1) layers, 3.2 Å apart.", "This is the lowest state found from seven collinear starts. The list's distances and energies, per Mn, are from rougher runs with fewer k-points, on the structure relaxed from parallel spins. With the two compared states relaxed and with the full k-points, this state lies 1.7 meV per Mn below parallel spins. The list leaves out further states, from −0.7 up."]}}